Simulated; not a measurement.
{"formula": "CoBr2", "space_group": "P-3m1", "property": "the electronic and static permittivities, Born charges and optical vibrations at Γ", "method": {"name": "the dielectric response, starting from the crystal as relaxed in PBE", "program": "our DFT code", "run_in": "PBE", "as_run": ["Our DFT code calculated the response to a field and the vibrations at Γ by perturbation theory in PBE, for the relaxed crystal, in its magnetic order and averaged over that order's domains."], "by_quantity": ["birefringence: PBE, of the electrons alone, at long wavelengths; in size", "refractive index: PBE, of the electrons alone, at long wavelengths"], "in_general": "Perturbation theory gives the electronic permittivity and, except in most magnets, the Born charges. Where it can't take the ground state's functional, another stands in. Harmonic vibrations give the ions' part. Against measurements, r²SCAN's electronic permittivity was typically 5% off (HSE06's 2%), at worst 31% high or 66% low, and the top frequency 3%. Across 120 crystals, r²SCAN's static permittivity was typically 4% off below 20, and 21% above. Our DFT code gives the electrons' response and force constants. A repeat uses VASP. Our own scripts take slopes where runs give only forces or Berry phases, impose symmetry and sum rules, find the modes, and apply Gonze and Lee's formulas.", "caveats": ["In our tests r²SCAN's ε∞ was 7% above measurement in GaAs, but 29% in Cu₂O, whose band edge has d states."]}, "notes": ["Our DFT code calculated the response to a field and the vibrations at Γ by perturbation theory in PBE, for the relaxed crystal, in its magnetic order and averaged over that order's domains."], "caution": "Some of these results are doubtful; see the notes after them.", "structure": {"cell": {"a": 3.763, "c": 7.009}, "sites": [["Co", "1a", 0, 0, 0], ["Br", "2d", "1/3", "2/3", 0.2005]], "relaxed_in": "PBE", "starting_structure": "a calculated one from the Materials Project"}, "values": {"electronic_permittivity": 5.94, "static_permittivity": 8.4, "refractive_index": 2.437, "birefringence": 0.982, "lowest_optical_vibration_at_Γ_in_cm⁻¹": 95, "highest_vibration_at_Γ_without_the_longitudinal_shift_in_cm⁻¹": 176, "highest_vibration_at_Γ_with_the_longitudinal_shift_in_cm⁻¹": 192}, "notes_on_the_results": {"notes": ["Electronic permittivity ε∞, with the ions held: 7.40 in the plane of a and b and 3.02 along c, with a mean of 5.94. Well below the gap and above the vibrations, the mean gives a refractive index of 2.437, and the birefringence is 0.982, with the lower index for a field along c. In PBE, whose gaps are usually too narrow, the least direct gap is only 0.40 eV, so the index and the figures that follow from it may be too large. In our tests r²SCAN's ε∞ was 7% above measurement in GaAs, but 29% in Cu₂O, whose band edge has d states.", "Born charges in e, as means over directions: Co +2.00 (principal values +0.87, +2.57 and +2.57), Br −1.00 (principal values −1.29, −1.29 and −0.43).", "Static permittivity, with the ions free and the cell held: 10.9 in the plane of a and b and 3.35 along c, with a mean of 8.37. Of the 2.43 that the ions add to the mean, 2.33 comes from the vibration at 159 cm⁻¹ (kinetic energy 73% Co and 27% Br). The polar vibrations' mean frequency, weighted by what each adds and taken over inverse squares, is 159 cm⁻¹.", "Optical vibrations at Γ, without the longitudinal shift, in cm⁻¹: 95 (×2), 144, 159* (×2), 176*. Those marked * are infrared-active. The lowest one's kinetic energy is 100% Br, and the highest one's 73% Co and 27% Br. With the field that a long polar wave brings, the highest frequency in any direction is 192 cm⁻¹."], "on_the_method": {"caveats": ["In PBE, whose gaps are usually too narrow, the least direct gap is only 0.40 eV, so the index and the figures that follow from it may be too large."]}}, "run_times": {"this_calculation": ["Our DFT code, PBE DFPT Γ-point phonons, permittivity and Born charges with their ground state (12 atoms, 120 k-points, 480-point k-mesh for the field's response in a reduced basis, spin-polarised): 31 min on 16 vCPUs (Intel Xeon)."]}}